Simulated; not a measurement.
{"formula": "Rb2MgPu2S6", "space_group": "C2/m", "property": "band gap", "method": {"name": "HSE06, without phonons or spin–orbit coupling", "program": "dft", "known_error": "We have no test on such magnets, and in our tests on four magnetic dioxides of actinides HSE06 missed the measured gap by 0.3 eV on average."}, "notes": ["The least direct gap is taken within one spin.", "Spin–orbit coupling, which is left out, splits a partly filled f shell, and may change this gap markedly.", "Coordinates of k are in the reciprocal axes of the conventional cell.", "The remaining notes are on the crystal's structure and ground state.", "A partly filled 5f shell has several states in r²SCAN, and a calculation can end in one that is up to 0.1 eV per atom above the lowest, with another gap and another ranking of the magnetic orders.", "r²SCAN puts the filled 5f levels of plutonium too high and the empty ones too low, so the real gap may be much wider than r²SCAN's.", "r²SCAN+rVV10 can choose the wrong magnetic order, or give one to a crystal that really has none."], "caution": "The crystal's structure or ground state is in some doubt; see the notes after the results.", "values": {"band_gap_eV": 1.8, "gap_type": "indirect", "valence_top_at": "Γ", "conduction_bottom_at": "zone-boundary point k = (0, 0, 0.5)", "least_direct_gap_eV": 1.83, "least_direct_gap_at": "Γ", "band_gap_with_spin_orbit_eV": null}, "structure": {"cell": {"a": 6.894, "b": 11.7, "c": 8.023, "beta": 105.61}, "sites": [["Rb", "4g", 0, 0.1655, 0], ["Mg", "2c", 0, 0, 0.5], ["Pu", "4h", 0, 0.3338, 0.5], ["S", "4i", 0.2658, 0, 0.3153], ["S", "8j", 0.2272, 0.1671, 0.685]], "relaxed_in": "r²SCAN+rVV10", "starting_structure": "a calculated one from the Alexandria database"}, "ground_state": {"method": "r²SCAN+rVV10", "program": "dft", "energy_above_hull_meV_per_atom": 43, "band_gap_eV": 0.61, "band_gap_with_spin_orbit_eV": 0.48, "magnetic_order": "ferromagnetic", "kind_of_order_is_decided_in_this_method": false}, "notes_on_the_results": {"notes": ["Both edges belong to the majority spin.", "HSE06 with spin–orbit coupling isn't set up here for magnets. The change that the coupling makes in r²SCAN+rVV10 would leave a gap of 1.67 eV, but what it does to this partly filled shell there needn't hold in HSE06.", "The remaining notes are on the crystal's structure and ground state.", "The ground state's moments on plutonium are the spins alone, without the orbital moments that spin–orbit coupling brings. The real moments on plutonium, and their order, may be quite different, or they may vanish.", "The magnetic order is undecided, since the lowest states are too close to rank with confidence."]}, "run_times": {"this_property": ["HSE06 single point with band energies, 2 runs (11 atoms, 3×3×3 k-mesh, bands at 7 k-points, spin-polarised): 6.1 to 25 min each on 16 vCPUs (Intel Xeon).", "PBEsol+U single point, 3 runs (11 atoms, 12 k-points, spin-polarised): 24 s to 2.5 min each on 4 vCPUs (Intel Xeon), summing to 3.9 min.", "PBEsol+U search for the lowest filling of the orbitals (11 atoms, 12 k-points, spin-polarised, light settings): 11 min on 4 vCPUs (Intel Xeon).", "Together these used 9.3 vCPU-hours."]}}